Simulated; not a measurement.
{"material": "amorphous Al₆₂Ca₃₈ oxide", "family": "silicate glasses and oxynitrides", "design": {"base": "Al", "second": "Ca", "second_percent": 38, "third": null, "third_percent": 0, "fourth": null, "fourth_percent": 0, "nitrogen": 0}, "nominal_atomic_percent": {"Al": 26.84, "Ca": 16.45, "O": 56.71}, "method": "One cell of this glass, which learned potentials quenched from the melt and DFT then relaxed. One cell's values scatter about the glass's. Springs kept the hot anions from pairing. So fast a quench leaves more disorder than a real glass has, and the composition may really crystallise or unmix. VASP then calculated the cells in r²SCAN+rVV10 at one k-point, without spin. A cell counts as relaxed if no force is over 0.15 eV/Å. A learned potential proposes how the ions follow a strain or a field, and directions in which it slides are pinned. That can leave one cell's modulus a fifth too high. The moduli are Voigt's averages, an upper bound. Neighbours are counted within 1.32 times the cation's usual distance to its three nearest anions, and their means are over the cations. The mean bond length averages each kind of bond's median. The formation energy is from the elements' crystals and molecules, whose runs had their own cutoff and k-meshes, with no correction. The electrons' responses are plain r²SCAN's. The spectrum is of independent electrons on a finer mesh, with the empty bands raised by HSE06's shift. Tauc's line is fitted where α is 30,000 to 200,000 per cm, and no gap is given where it ends well below the cells' lowest transitions. The index is at 633 nm, from ε∞ in a finite field, with that spectrum's dispersion.", "check_against_measurements": {"summary": "Against measurements on dense films and bulk glasses of oxides and oxynitrides, this method's mean error, and its root-mean-square error in a change, were: density 1% low and 5% (45 cases); Young's modulus 18% low and 21% (29 cases); index 1% high and 3% (34 cases); dielectric constant κ 3% low and 37% (76 cases); Tauc gap 13% low and 23% (31 cases, and 1 with no value). Over amorphous materials of all sorts, they were 1% high and 2% for 50 bond lengths, and 1% high and 13% for 53 coordination numbers. No formation energy or thermal conductivity was compared.", "properties": {"density": {"bar": "met", "least_change_taken_as_resolved": "12%"}, "Young's modulus": {"bar": "missed, with an error in a change of 21% (23% among films), against a bar of 11% and 64% for predicting no change", "least_change_taken_as_resolved": "26%"}, "refractive index": {"bar": "missed, with an error in a change of 4.1% among films, against a bar of 3.5% and 19% for predicting no change", "least_change_taken_as_resolved": "7%"}, "dielectric constant κ": {"bar": "missed, with an error in a change of 37% (45% among films), against a bar of 15% and 90% for predicting no change", "least_change_taken_as_resolved": "57%"}, "Tauc gap": {"bar": "missed, with an error in a change of 23%, against a bar of 9% and 39% for predicting no change", "least_change_taken_as_resolved": "26%"}, "mean bond length": {"bar": "missed, with an error in a change of 2.7% among films, against a bar of 2% and 22% for predicting no change", "least_change_taken_as_resolved": "4%"}, "mean coordination number": {"bar": "missed, with an error in a change of 13% (15% among films), against a bar of 10% and 69% for predicting no change", "least_change_taken_as_resolved": "17%"}}}, "atoms_in_the_cell": {"Al": 26, "Ca": 16, "O": 55}, "density_g_per_cm3": 2.936, "youngs_modulus_gpa": 89.382, "mean_coordination": 4.714, "mean_bond_length_angstrom": 2.037, "formation_energy_ev_per_atom": -3.285, "bulk_modulus_gpa": 77.72, "shear_modulus_gpa": 34.159, "failures": [], "structure_from_the_learned_potential": {"cubic_cell_side_angstrom": 10.802, "positions_angstrom": {"Al": [[3.615, 5.991, 2.253], [8.629, 7.486, 2.078], [5.994, 0.859, 9.841], [3.169, 10.062, 7.454], [1.774, 2.259, 8.697], [0.922, 1.395, 0.883], [0.335, 3.659, 6.154], [8.4, 7.586, 7.576], [5.734, 1.233, 3.748], [8.098, 2.866, 2.538], [3.846, 4.066, 7.337], [5.801, 6.552, 0.448], [7.057, 3.833, 10.773], [3.199, 10.732, 10.198], [1.705, 8.507, 8.786], [0.461, 2.381, 3.631], [6.504, 5.543, 3.06], [10.292, 7.191, 10.157], [4.802, 1.364, 6.599], [4.742, 9.451, 5.18], [7.719, 8.143, 4.758], [1.79, 6.286, 6.748], [6.353, 5.387, 8.469], [9.727, 1.686, 6.897], [2.251, 7.799, 4.046], [7.808, 9.063, 10.233]], "Ca": [[4.38, 2.947, 1.114], [10.183, 6.215, 4.794], [7.229, 3.577, 5.709], [5.347, 8.23, 8.655], [2.746, 0.402, 3.404], [0.324, 9.71, 5.538], [9.912, 4.589, 8.848], [0.683, 4.918, 1.836], [3.294, 3.842, 4.35], [2.74, 5.621, 10.039], [5.337, 9.238, 1.693], [9.133, 0.291, 3.452], [7.489, 10.705, 7.013], [5.106, 6.654, 5.673], [0.539, 9.255, 1.44], [9.117, 1.384, 10.414]], "O": [[0.638, 2.323, 7.304], [1.467, 9.582, 7.429], [3.956, 8.116, 4.29], [6.178, 1.536, 5.486], [9.904, 6.45, 2.604], [0.669, 8.48, 10.148], [5.997, 4.792, 1.026], [6.017, 2.525, 10.306], [5.593, 4.356, 7.284], [10.307, 0.435, 1.324], [5.546, 0.657, 8.096], [7.005, 6.832, 1.893], [8.465, 8.814, 3.27], [4.747, 0.194, 0.11], [1.276, 7.372, 5.468], [8.711, 1.553, 8.263], [7.255, 4.036, 3.503], [8.421, 3.203, 0.846], [6.485, 9.12, 5.5], [0.255, 5.67, 10.562], [7.662, 4.69, 9.373], [0.402, 5.208, 6.888], [7.408, 10.747, 10.45], [4.227, 8.684, 6.841], [5.01, 10.423, 3.615], [9.352, 0.343, 5.841], [2.822, 0.83, 8.691], [9.082, 8.148, 0.416], [3.0, 4.685, 1.248], [2.105, 6.388, 3.03], [7.881, 8.997, 8.481], [9.401, 3.323, 6.189], [0.827, 0.915, 4.424], [3.226, 5.361, 6.293], [3.768, 0.073, 5.94], [9.53, 6.824, 8.64], [1.419, 2.492, 2.153], [3.724, 2.69, 6.315], [2.085, 6.9, 8.326], [4.356, 2.195, 3.224], [3.282, 9.229, 9.273], [4.767, 5.437, 3.499], [2.803, 3.732, 8.725], [6.366, 8.198, 10.67], [9.605, 2.557, 3.287], [9.037, 7.931, 5.954], [0.699, 2.188, 10.117], [7.126, 6.496, 4.504], [2.15, 0.114, 0.781], [7.202, 1.352, 2.803], [0.956, 3.837, 4.537], [5.151, 6.065, 9.571], [6.854, 6.726, 7.465], [4.306, 7.196, 1.201], [1.474, 9.233, 3.451]]}}, "structure_relaxed_by_dft": {"cubic_cell_side_angstrom": 10.792, "positions_angstrom": {"Al": [[3.608, 5.99, 2.254], [8.618, 7.48, 2.072], [5.99, 0.865, 9.837], [3.172, 10.057, 7.451], [1.775, 2.255, 8.684], [0.924, 1.387, 0.884], [0.335, 3.663, 6.15], [8.403, 7.579, 7.573], [5.733, 1.227, 3.745], [8.093, 2.859, 2.53], [3.839, 4.068, 7.323], [5.794, 6.557, 0.437], [7.05, 3.838, 10.761], [3.197, 10.723, 10.192], [1.713, 8.495, 8.79], [0.462, 2.377, 3.63], [6.497, 5.536, 3.033], [10.286, 7.179, 10.161], [4.797, 1.367, 6.598], [4.735, 9.44, 5.174], [7.714, 8.133, 4.754], [1.786, 6.287, 6.749], [6.354, 5.379, 8.45], [9.711, 1.685, 6.893], [2.24, 7.791, 4.045], [7.8, 9.06, 10.22]], "Ca": [[4.373, 2.933, 1.123], [10.17, 6.212, 4.79], [7.228, 3.592, 5.689], [5.352, 8.223, 8.625], [2.736, 0.391, 3.41], [0.322, 9.698, 5.548], [9.914, 4.583, 8.856], [0.679, 4.909, 1.842], [3.288, 3.835, 4.331], [2.748, 5.613, 10.046], [5.323, 9.231, 1.69], [9.129, 0.287, 3.457], [7.478, 10.701, 7.0], [5.1, 6.641, 5.649], [0.531, 9.246, 1.449], [9.11, 1.384, 10.399]], "O": [[0.627, 2.326, 7.304], [1.467, 9.569, 7.433], [3.945, 8.107, 4.276], [6.173, 1.538, 5.482], [9.89, 6.436, 2.596], [0.682, 8.46, 10.159], [6.005, 4.802, 1.037], [6.002, 2.535, 10.296], [5.585, 4.356, 7.261], [10.297, 0.436, 1.327], [5.531, 0.645, 8.094], [6.986, 6.852, 1.889], [8.469, 8.801, 3.27], [4.74, 0.213, 0.121], [1.27, 7.369, 5.468], [8.687, 1.55, 8.255], [7.25, 4.031, 3.487], [8.414, 3.201, 0.838], [6.481, 9.114, 5.492], [0.258, 5.656, 10.564], [7.661, 4.686, 9.36], [0.396, 5.21, 6.886], [7.4, 10.742, 10.45], [4.215, 8.673, 6.825], [5.005, 10.409, 3.61], [9.34, 0.338, 5.837], [2.819, 0.827, 8.68], [9.068, 8.14, 0.412], [3.004, 4.671, 1.261], [2.091, 6.387, 3.021], [7.886, 8.997, 8.468], [9.391, 3.32, 6.175], [0.831, 0.919, 4.436], [3.217, 5.361, 6.277], [3.767, 0.076, 5.93], [9.532, 6.816, 8.639], [1.425, 2.48, 2.157], [3.715, 2.688, 6.306], [2.091, 6.886, 8.331], [4.355, 2.192, 3.227], [3.291, 9.223, 9.266], [4.764, 5.432, 3.496], [2.793, 3.732, 8.712], [6.352, 8.199, 10.645], [9.599, 2.551, 3.281], [9.035, 7.92, 5.949], [0.706, 2.181, 10.109], [7.126, 6.483, 4.488], [2.147, 0.102, 0.788], [7.199, 1.345, 2.796], [0.957, 3.835, 4.532], [5.154, 6.055, 9.558], [6.859, 6.719, 7.446], [4.292, 7.188, 1.191], [1.462, 9.227, 3.456]]}}, "run_times": ["melt and quench on the learned potential PET-MAD-S 1.6 (with VASP's single points, to correct its pressure), 6 runs (97 atoms): 6,050 to 8,283 s each on 4 vCPUs (AMD EPYC).", "r²SCAN+rVV10 relaxation in VASP, 6 runs (97 atoms): 185 to 441 s each on 16 vCPUs (AMD EPYC, Intel Xeon).", "r²SCAN response to a field in VASP, 4 runs (97 atoms): 1,185 to 2,096 s each on 16 vCPUs (AMD EPYC).", "r²SCAN+rVV10 force constants in VASP, 4 runs (97 atoms): 471 to 804 s each on 16 vCPUs (AMD EPYC, Intel Xeon).", "r²SCAN+rVV10 elastic constants in VASP, 6 runs (97 atoms): 607 to 1,052 s each on 16 vCPUs (AMD EPYC, Intel Xeon).", "HSE06 levels in VASP, 4 runs (97 atoms): 107 to 875 s each on 16 vCPUs (AMD EPYC, Intel Xeon).", "r²SCAN optical spectrum in VASP, 4 runs (97 atoms): 523 to 925 s each on 16 vCPUs (AMD EPYC)."]}